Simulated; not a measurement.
{"formula": "Ti2TaPt", "space_group": "P4_2/mmc", "property": "electric field gradients and quadrupole couplings", "method": {"name": "r²SCAN", "program": "dft", "known_error": "These runs use the DFT code's usual PAW data, as the ground state did."}, "notes": ["The gradients are for atoms at rest. Vzz is the tensor's principal value of largest size. A coupling is the size of eQVzz/h, for the isotope's tabulated quadrupole moment Q (Stone, IAEA, INDC(NDS)-0833, 2021).", "Spin–orbit coupling is left out, which can move the gradients at and beside Ta and Pt. In our tests it moved some heavy elements' by next to nothing, and Bi's in Bi₂Se₃ by over half.", "We haven't compared a gradient at Pt with measurement, so the known error doesn't cover it.", "The gradients are those of the magnetic state, whose order, uneven filling of the orbitals or slight distortion can give a site a gradient or an asymmetry that the structure's symmetry forbids. Where it makes a site's atoms differ, the largest is given. An NQR line leaves out the hyperfine field of that order, which would split it."], "caution": "Some of these results are doubtful; see the notes after them.", "values": {"sites": {"Ti": {"Vzz_1e21_V_per_m2": 3.5, "asymmetry": 0.42, "isotope": "49Ti", "quadrupole_coupling_size_MHz": 20.9, "highest_NQR_line_MHz": 4.39}, "Ta": {"Vzz_1e21_V_per_m2": 19.7, "asymmetry": 0.0, "isotope": "181Ta", "quadrupole_coupling_size_MHz": 1506, "highest_NQR_line_MHz": 323}, "Pt": {"Vzz_1e21_V_per_m2": -7.5, "asymmetry": 0.85, "Vzz_axis": "at right angles to c"}}}, "structure": {"cell": {"a": 5.05, "c": 5.125}, "sites": [["Ti", "4j", 0.2505, 0, 0], ["Ta", "2f", 0.5, 0.5, 0.25], ["Pt", "2c", 0, 0.5, 0]], "relaxed_in": "r²SCAN", "starting_structure": "a calculated one from the Open Quantum Materials Database"}, "ground_state": {"method": "r²SCAN", "program": "dft", "energy_above_hull_meV_per_atom": 0, "magnetic_order": "antiferromagnetic"}, "notes_on_the_results": {"notes": ["By Löwdin's projections in the DFT code, Pt's d orbitals hold 8.79 electrons, and dxy + dx²−y² − (dxz + dyz)/2 − dz² is +0.03, with z along the axis of Vzz. These counts move charge from anions to cations, so they compare only between sites with like neighbours, and to about 0.03 electron. A positive imbalance makes Vzz more positive, but uneven p orbitals, which aren't counted, often outweigh it.", "The gradient at Pt is what is left of large parts that cancel.", "At Ti and Ta, a coarser mesh of k-points may change the gradient by up to a quarter, or by 0.04 × 10²¹ V/m² where it is small.", "Where the asymmetry is near 1, Vzz's sign and axis say little.", "The remaining notes are on the crystal's structure and ground state.", "Only some starts reach its moments, and DFT often gives such a metal moments that the real one lacks, so this one's may not be real."]}, "run_times": {"this_property": ["r²SCAN single point with electric field gradients (16 atoms, 784 k-points, spin-polarised): 3.6 min on 16 vCPUs (Intel Xeon).", "r²SCAN single point with electric field gradients on a coarser k-mesh as a check (16 atoms, 350 k-points, spin-polarised): 4.5 min on 4 vCPUs (Intel Xeon).", "r²SCAN single point (16 atoms, 350 k-points, spin-polarised): 29 s on 16 vCPUs (AMD EPYC).", "Together these used 83 vCPU-minutes."]}}